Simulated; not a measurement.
{"formula": "ScHfAl2", "space_group": "P4/mmm", "property": "Bader charges", "method": {"name": "r²SCAN, with Bader's analysis of the density", "program": "our DFT code", "known_error": "In our tests on over 100 crystals, our DFT code's and VASP's mean charges of an element differed by 0.01 e in the median, and by about 0.3 e at most, in perchlorates, where our DFT code's match a calculation with all the electrons."}, "notes": ["A Bader charge is not an oxidation state: in a salt it's usually smaller, and in an alloy it also counts how the atoms share the space.", "Our own script averages the atoms' charges, and gives any maximum of the density on a bond between two like atoms of a non-metal or metalloid to those atoms.", "The values leave out spin–orbit coupling."], "caution": "Some of these results are doubtful; see the notes after them.", "structure": {"cell": {"a": 4.259, "c": 4.184}, "sites": [["Sc", "1a", 0, 0, 0], ["Hf", "1c", 0.5, 0.5, 0], ["Al", "2e", 0, 0.5, 0.5]], "relaxed_in": "r²SCAN", "starting_structure": "a calculated one from the Alexandria database"}, "values": {"mean_charges_e": null}, "ground_state": {"method": "r²SCAN", "program": "our DFT code", "energy_above_hull_meV_per_atom": 86, "magnetic_order": "antiferromagnetic"}, "notes_on_the_results": {"notes": ["A run for this analysis departs from the ground state's: a moment differs by 0.40 μB. So one of the two isn't converged, or they are in different states. For that reason its figures, which follow, don't count as the crystal's values.", "Bader charges, in e, as each element's mean: Sc +1.27, Hf +0.48 and Al −0.88.", "The atoms' regions have mean volumes, in Å³, of: Sc 11.9, Hf 19.9 and Al 22.0.", "The remaining notes are on the crystal's structure and ground state.", "DFT often gives a metal weak moments that the real one lacks, so this one's may not be real."]}, "run_times": {"this_property": ["Our DFT code, r²SCAN single point with Bader charges, 2 runs (8 atoms, 1,440 k-points, spin-polarised): 38 to 96 s each on 16 vCPUs (Intel Xeon)."]}}